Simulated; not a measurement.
{"formula": "Ca2Zn4GaGe3", "space_group": "P-4m2", "property": "optical response and colour of a metal", "method": {"name": "r²SCAN", "program": "dft", "known_error": "In our tests on 21 metals, its reflectance near 633 nm missed the measured one by 4 percentage points in the median, but by 19 to 28 in copper, TiN and AuAl₂, and in an earlier test by 38 in VN."}, "notes": ["The spectrum is that of independent particles, without local fields or spin–orbit coupling. The free electrons' damping isn't calculated, but taken as 0.1 eV. The transitions between bands are smeared by 0.1 eV, and their lifetimes, which would smooth peaks and dips, are left out.", "A reflectance is a flat surface's at normal incidence, and the colour is that of its mirror reflection in daylight. They and ε are means over polarisations. The film is free-standing and has that mean ε, and the sunlight is AM1.5G. The sphere is far smaller than the wavelength, and a value for a range is a mean over photon energy.", "The lowest plasmon is taken as the first energy at which ε₁ rises through zero with an ε₂ under 2, or under 5 if that zero is sharp. The strongest peak of energy loss can lie far higher. Over 8 eV ε₁ often grazes zero, so the plasmon can be many eV wide, and another zero could have counted. Its energy hasn't been tested against measurement."], "values": {"unscreened_plasma_energy_of_free_electrons_eV": 4.67, "least_unscreened_plasma_energy_over_polarisations_eV": 1.53, "polarisation_of_plasmon_and_onset": "across c", "lowest_plasmon_eV": 13.96, "interband_onset_eV": null, "reflectance_percent": {"450 nm": 56, "550 nm": 47, "633 nm": 48, "650 nm": 49}, "permittivity_at_633_nm": {"ε1": 8.0, "ε2": 21}, "interband_ε2": {"0.5 eV": 19, "0.75 eV": 20, "1 eV": 14, "1.25 eV": 11, "1.5 eV": 11, "2 eV": 20, "3 eV": 23, "5 eV": 6.7}, "colour_CIELAB": {"L*": 75, "a*": 3, "b*": -7, "C*": 8}, "sunlight_absorbed_by_an_opaque_piece_percent": 44, "daylight_through_a_10_nm_film_percent": 22, "width_of_hyperbolic_range_eV": 0.89, "absorption_of_a_small_sphere_in_water_um2_per_um3": {"400 to 700 nm": 10, "700 to 1350 nm": 6.9}, "mean_interband_ε2_from_800_to_2500_nm": 15}, "structure": {"cell": {"a": 4.19, "c": 10.763}, "sites": [["Ca", "2g", 0, 0.5, 0.2473], ["Zn", "1a", 0, 0, 0], ["Zn", "1b", 0.5, 0.5, 0], ["Zn", "2g", 0, 0.5, 0.6375], ["Ga", "1c", 0.5, 0.5, 0.5], ["Ge", "1d", 0, 0, 0.5], ["Ge", "2g", 0, 0.5, 0.8627]], "relaxed_in": "r²SCAN", "starting_structure": "a calculated one from the Alexandria database"}, "ground_state": {"method": "r²SCAN", "program": "dft", "energy_above_hull_meV_per_atom": 2, "magnetic_order": "none"}, "notes_on_the_results": {"notes": ["The free electrons' plasma energy is 4.67 eV (5.6 across c and 1.5 along c). The plasmon is given for light polarised across c, where the crystal conducts best. That polarisation's ε₁ first rises through zero at 1.53 eV, but with an ε₂ of 9.4 that is too damped to count as a plasmon. The lowest zero that is sharp, or has little loss, is the plasmon at 13.96 eV.", "Up to 8 eV, the mean ε₂ of the transitions between bands has a local peak of 26 at 2.8 eV. For light polarised across c, the ε₂ of the transitions between bands is already over 1 at 0.3 eV, the lowest energy that is looked at, so no onset is given. A clear window, in which it stays under 1 just above the plasmon, is looked for only where the plasmon lies under 5 eV.", "At 633 nm, by axis, ε is 4.5 + 14i across c and 15 + 33i along c. Depending on the polarisation, it reflects 44% across c and 57% along c, a contrast of 13 points.", "Between 0.5 and 5 eV, a small sphere of it in water absorbs with its most prominent peak at 1.46 eV, where its cross-section for each volume is 12 μm² per μm³ and ε is −2.6 + 9.3i for the polarisation that absorbs most. By 5 eV that cross-section has risen further, to 66. The sphere's plasmon needs ε₁ near −3.5 and a small ε₂.", "From 0.37 eV to 1.26 eV the crystal is hyperbolic: ε₁ is negative for one polarisation and positive for another, and in both larger in size than ε₂. The loss matters least at 0.52 eV, where ε is −117 + 44i across c and 27 + 11i along c. Its lower end is set by the positive ε₁, and just beyond it ε is 11 + 13i along c. Its upper end is set by the negative ε₁, and just beyond it ε is −11 + 11i across c."]}, "run_times": {"this_property": ["r²SCAN single point with independent-particle optics (10 atoms, 324 k-points, 162-point k-mesh for the optics, 128 bands, k·p interpolation between the k-points): 96 s on 4 vCPUs (AMD EPYC)."]}}